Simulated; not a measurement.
{"formula": "V2O5", "space_group": "Pmmn", "property": "relaxed structure and formation energy", "method": {"name": "r²SCAN+rVV10", "program": "dft", "known_error": "On layered crystals in our tests, it missed measured formation enthalpies by 0.08 eV per atom and volumes by 1.9% on average. Its competing phases and elements may have used one too. Put on one zero, their energies agreed within 0.13 meV per atom in nine of ten, but about one magnetic run in fifty ended in another state."}, "notes": ["The hull is built from a list of measured and predicted phases of these elements, in the same method. Most of those were relaxed by a learned potential and then loosely by DFT, which in a few left the potential's cell as it was.", "In our tests the cohesive energies of 22 transition metals missed by 0.4 eV per atom on average, and a compound carries its elements' errors in proportion.", "A label such as O1 counts that element's sites, in the structure's order.", "The formation energy is relative to bcc V and O₂ molecules.", "A real form can lie above another if it is made at high pressure or temperature. DFT can also misrank two forms, as r²SCAN puts rutile above anatase, and hcp Co above bcc.", "In our tests on thirteen oxides of pentavalent V, the gap in r²SCAN was from 13% narrower than the measured one to 30% wider, and more often wider."], "caution": "Some of these results are doubtful; see the notes after them.", "values": {"formation_energy_eV_per_atom": -2.493, "energy_above_hull_meV_per_atom": 13, "cohesive_energy_eV_per_atom": 5.94, "band_gap_eV": 2.05, "gap_is_direct": false, "least_direct_gap_eV": 2.37, "density_g_per_cm3": 3.5, "volume_Å3_per_atom": 12.33, "magnetic_order": "none", "dimensions_of_bonding": 3, "is_polar": false, "nearest_neighbours_Å": {"V–O": 1.58}, "neighbours": {"V": "5 O (1 at 1.58 and 4 at 1.77 to 2.03 Å) [distorted VO₅ square pyramid; 1 more O at 2.65 Å]", "O1": "2 V at 1.77 Å (151° apart)", "O2": "1 V at 1.58 Å", "O3": "3 V (2 at 1.87 and 1 at 2.03 Å)"}, "shortest_distances_of_other_pairs_Å": {"V–V": 3.09}, "lowest_mixture_of_other_formulas": [{"formula": "V3O7", "space_group": "I4/mmm", "share_of_atoms": 0.952, "formation_energy_eV_per_atom": -2.563, "structure_is_from": "the Materials Project"}, {"formula": "O2", "space_group": "C2/m", "share_of_atoms": 0.048, "formation_energy_eV_per_atom": -0.068, "structure_is_from": "the Materials Project"}], "energy_above_that_mixture_meV_per_atom": -49}, "measured": ["Measured at 292 K: a = 3.564 Å, b = 11.512 Å and c = 4.368 Å (Enjalbert and Galy, Acta Crystallographica C, 1986; COD 2020756). The relaxed volume is 3.7% smaller. In the measured cell, the relaxed fractional coordinates put every atom within 0.08 Å of its measured place.", "The calculation began from the structure of COD 9012220 (Shklover et al., Journal of Solid State Chemistry, 1996, doi:10.1006/jssc.1996.0186).", "The measured enthalpy of formation is −2.295 eV per atom, at room temperature, taken here to be of the form with space group Pmmn (quoted by Friedrich et al., arXiv:1811.08952, 2018).", "The measured optical gap is 2.35 eV, at an unstated temperature, from Tauc plots of absorption spectra, on a single crystal, taken here to be of the form with space group Pmmn (quoted by Gorelov et al., arXiv:2204.13580, 2022).", "The measured melting point is 951 K, by drop calorimetry (Ferrante and Mrazek, Bureau of Mines Report of Investigations 9039, 1986).", "The measured heat capacity is 18.23 J/(K·mol of atoms), at 298 K, by drop calorimetry (Cook, Journal of the American Chemical Society, 1947).", "The measured standard entropy is 18.71 J/(K·mol of atoms), at 298 K (quoted by the CRC Handbook of Chemistry and Physics, 2000).", "The measured highest Raman-active phonon that isn't an LO mode is 994 cm⁻¹, by Raman spectroscopy, on a powder (Ruan et al., Nature Communications, 2022).", "The measured quadrupole coupling of its V atoms is 0.805 MHz, for ⁵¹V, by nuclear magnetic resonance, on a single crystal (quoted by Bräuniger, Molecules, 2024).", "The measured isotropic chemical shift of its V atoms is −615 ppm, relative to liquid VOCl₃, at room temperature, by magic-angle-spinning NMR, on a powder (Hands et al., Nature Communications, 2026).", "The measured asymmetry of the field gradient of its V atoms is 0.04, by nuclear magnetic resonance, on a single crystal (quoted by Bräuniger, Molecules, 2024).", "The measured heat of fusion is 9.38 kJ per mole of atoms, at 951 K, by drop calorimetry, on a powder (Ferrante and Mrazek, Bureau of Mines Report of Investigations 9039, 1986).", "A measured enthalpy of formation is usually for about 298 K, and from the elements in their standard states. It includes zero-point motion and the heat that the compound and its elements take up from 0 K, which a calculated formation energy leaves out.", "Measured: band gap 2.1 eV.", "Measured: band gap 2.23 eV.", "Measured: band gap 2.3 eV.", "Measured: cohesive energy 3802 kJ/mol, or 5.629 eV per atom (orthorhombic, atomization energy at 0 K).", "Measured: cohesive energy 5.56 eV per atom.", "Measured: cohesive energy 5.68 eV per atom (atomization enthalpy at 298 K, from measured heats, thermochemical cycle).", "Measured: density 3.357 g/cm³ (rhombic, 291 K).", "Measured: density 3.35 g/cm³ (orthorhombic, theoretical density).", "Measured: density 3.357 g/cm³.", "Measured: formation enthalpy -373 kcal/mol, or -2.31 eV/atom (298 K).", "Measured: formation enthalpy -1550 kJ/mol (298 K, Kubaschewski thermochemical tables).", "Measured: formation enthalpy -373 kcal/mol (298 K).", "Measured: smallest direct gap 2.3 eV (powder, diffuse reflectance).", "Measured: volume 12.80 Å³/atom (292 K, diffraction).", "Measured: volume 12.65 Å³/atom (diffraction)."], "structure": {"origin_choice": 2, "cell": {"a": 3.535, "b": 11.563, "c": 4.222}, "sites": [["V", "4e", 0.25, 0.1018, 0.1119], ["O", "2a", 0.25, 0.25, 0.0065], ["O", "4e", 0.25, 0.1032, 0.4852], ["O", "4e", 0.25, 0.5687, 0.9962]], "relaxed_in": "r²SCAN+rVV10", "before_relaxation": {"source": "a measured one from the Crystallography Open Database", "space_group": "Pmn2_1", "cell": {"a": 11.544, "b": 4.383, "c": 3.571}, "sites": [["V", "4b", 0.1487, 0.1087, 0], ["O", "2a", 0, 0.0005, 0.0025], ["O", "4b", 0.1457, 0.4697, 0.0295], ["O", "4b", 0.1809, 0.0027, 0.5049]]}}, "notes_on_the_results": {"notes": ["DFT reaches this structure both by itself and after a learned potential has taken the relaxation's first steps. No distortion of lower symmetry was looked for, except any that an order of spins or orbitals brings, so the crystal may be unstable against one.", "The crystal's relaxation began in space group Pmn2_1 with 14 atoms in the primitive cell, and ended within 0.03 Å of the higher symmetry of space group Pmmn.", "Through its 5 O, V shares edges with 2 V, and corners with 3 V (V–O–V 143 to 151°).", "The strongest bonds, judged by their lengths, form layers, but the longer bonds between those add up to enough for the network to count as three-dimensional. They wouldn't if all were about 0.1 Å longer, so calling it three-dimensional says little about how firmly the layers hold.", "The crystal lies 13 meV per atom above another structure of this formula, one from our own calculations in space group P4/n. That structure has a formation energy of −2.507 eV per atom and 12.1 Å³ per atom, and is listed with 14 atoms in its primitive cell. On its own mesh of k-points, that structure's gap is 1.6 eV in r²SCAN+rVV10.", "The relaxed crystal is itself among the listed phases, one from the Materials Project, and the Materials Project or the COD lists a sample in its space group.", "No moments survive from a start with parallel spins.", "The band gap is indirect, from a point near k = (0.47, 0, 0.5) to Γ. The least direct gap lies at the zone-boundary point k = (0, 0, 0.5). Here k is in the reciprocal axes of the conventional cell."]}, "run_times": {"relaxation_and_ground_state": ["r²SCAN+rVV10 single point, 2 runs (14 atoms, 60 k-points, spin-polarised): 19 to 20 s each on 4 vCPUs (AMD EPYC).", "r²SCAN+rVV10 relaxation, 2 runs (14 atoms): 8 s (224 k-points, 2 steps) and 13 s (60 k-points, 10 steps) on 16 vCPUs (AMD EPYC).", "r²SCAN+rVV10 relaxation, 3 runs (14 atoms): from 10 s (48 k-points, 2 steps) to 15 s (40 k-points, 7 steps) on 4 vCPUs (AMD EPYC), summing to 37 s.", "r²SCAN+rVV10 single point with band energies (14 atoms, 48 k-points, bands at 97 k-points): 6 s on 16 vCPUs (AMD EPYC).", "r²SCAN+rVV10 single point with band energies, 2 runs (14 atoms, 48 k-points): 6 s (bands at 8 k-points) and 8 s (bands at 31 k-points) on 4 vCPUs (AMD EPYC).", "Together these used 13 vCPU-minutes."]}}